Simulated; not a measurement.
{"formula": "Nb3FeRu2", "space_group": "Cmmm", "property": "plasma frequency and Fermi velocity", "method": {"name": "r²SCAN", "program": "The DFT code and BoltzTraP2 26.3.1", "known_error": "In our tests on 28 metals, its plasma frequencies missed the measured ones by 13% in the median and were mostly too high, most of all in the magnets Fe and FeSn, at 1.7 and 2.6 times the measured."}, "notes": ["The sums over the Fermi surface are at 300 K, without spin–orbit coupling, averaged over magnetic domains. The plasma frequency is Drude's, unscreened. All electrons are taken to have one mean free path λ, which isn't calculated. Correlations that make electrons heavier are left out.", "These are the figures of the magnetic order that is given, and can change much with that order.", "The remaining notes are on the crystal's structure and ground state.", "r²SCAN puts the magnetic metals Cr, Fe and Co too low in energy beside many of their compounds, so one that has been made can seem unstable, most of all where that element is among its competing phases.", "r²SCAN can give a metal moments that are too large, or that the real one lacks, and can choose the wrong order."], "caution": "Some of these results are doubtful; see the notes after them.", "values": {"plasma_frequency_eV": 3.04, "rms_fermi_velocity_1e5_m_per_s": 3.15, "resistivity_times_mean_free_path_1e-16_ohm_m2": 19.0, "lowest_plasma_frequency_eV": 2.77, "highest_plasma_frequency_eV": 3.2, "resistivity_times_mean_free_path_along_best_axis_1e-16_ohm_m2": 16.6, "resistivity_times_mean_free_path_along_worst_axis_1e-16_ohm_m2": 22.9}, "structure": {"cell": {"a": 4.411, "b": 13.293, "c": 6.327}, "sites": [["Nb", "4k", 0, 0, 0.2468], ["Nb", "8n", 0, 0.3299, 0.2409], ["Fe", "4i", 0, 0.1634, 0], ["Ru", "2b", 0.5, 0, 0], ["Ru", "2c", 0.5, 0, 0.5], ["Ru", "4j", 0, 0.1651, 0.5]], "relaxed_in": "r²SCAN", "starting_structure": "a calculated one from the Alexandria database"}, "ground_state": {"method": "r²SCAN", "program": "dft", "energy_above_hull_meV_per_atom": 55, "magnetic_order": "antiferromagnetic", "kind_of_order_is_decided_in_this_method": false}, "notes_on_the_results": {"notes": ["The plasma frequency is 3.20 eV along a, 3.13 along b and 2.77 along c, with a root mean square of 3.04. On their own k-mesh, these sums have 0.55 states per eV and atom at the Fermi level.", "The resistivity times λ is 16.6 × 10⁻¹⁶ Ω m² along a, 18.5 along b and 22.9 along c, with a harmonic mean of 19.0.", "A check of the slopes at some points suggests that the interpolation makes the plasma frequency about 4% too low.", "The remaining notes are on the crystal's structure and ground state.", "The magnetic order is undecided, since the lowest states are too close to rank with confidence."]}, "run_times": {"this_property": ["r²SCAN single point with band energies, 66 runs (24 atoms, 270 k-points, spin-polarised): from 2.1 min (bands at 64 k-points) to 7.9 min (bands at 274 k-points) on 16 vCPUs (Intel Xeon), summing to 4.5 h.", "BoltzTraP2, band interpolation and Boltzmann transport, 4 runs (24 atoms, 28 bands): from 6 s (64 irreducible k-points) to 12 s (1,256 irreducible k-points) on 4 vCPUs (AMD EPYC), summing to 32 s.", "BoltzTraP2, band interpolation and Boltzmann transport, 2 runs (24 atoms, 28 bands): 38 s (3,554 irreducible k-points) and 4.1 min (9,316 irreducible k-points) on 32 vCPUs.", "Together these used 74 vCPU-hours."]}}